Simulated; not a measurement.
{"formula": "EuIr2P2", "space_group": "P3_221", "property": "effective masses", "method": {"name": "r²SCAN without spin–orbit coupling or phonons, as the bare bands' conductivity masses, averaged over each edge's carriers at 300 K", "program": "The DFT code and BoltzTraP2 26.3.1", "known_error": "We have no test on magnets or on bands as narrow as its holes', whose masses depend strongly on the functional, and whose real carriers often hop as small polarons."}, "notes": ["A carrier's mass is the harmonic mean over directions.", "The distance to the next band is the least at one k-point, among the states within 0.1 eV of the edge.", "The masses are averaged over magnetic domains.", "The moments are held in their order, which a real crystal may have lost at 300 K. Another order, even of nearly the same energy, can halve or double a heavy mass.", "r²SCAN puts europium's filled 4f states too high, so the holes here may be theirs where a real crystal's aren't.", "The remaining notes are on the crystal's structure and ground state.", "r²SCAN can make the volume of a compound of divalent Eu 5% too small.", "r²SCAN puts europium's filled 4f states too high, so the real gap may be much wider than r²SCAN's.", "The ground state's band edges weren't searched for again with spin–orbit coupling, so its gap with that may be too wide. The ground state's two gaps alone don't show whether spin–orbit coupling has inverted the bands.", "With spin–orbit coupling a gap in r²SCAN is usually too narrow, unless the bands are inverted, so it needn't be nearer the real one than the gap without.", "r²SCAN can choose the wrong magnetic order, or give one to a crystal that really has none."], "caution": "Some of these results are doubtful; see the notes after them.", "structure": {"cell": {"a": 6.679, "c": 7.08}, "sites": [["Eu", "3a", 0.3964, 0, "2/3"], ["Ir", "3a", 0.8687, 0, "2/3"], ["Ir", "3b", 0.4882, 0, "1/6"], ["P", "6c", 0.1194, 0.7797, 0.0433]], "relaxed_in": "r²SCAN", "starting_structure": "a calculated one from the Materials Project"}, "values": {"electron_mass_mₑ": 1.1, "electron_masses_by_direction_mₑ": {"in the ab plane": 1.6, "along c": 0.63}, "electron_density_of_states_mass_mₑ": 4.0, "effective_density_of_conduction_states_at_300_K_per_cm3": 2e+20, "distance_to_the_next_conduction_band_of_its_spin_eV": 0.03, "hole_mass_mₑ": 18, "hole_masses_by_direction_mₑ": {"in the ab plane": 15, "along c": 29}, "hole_density_of_states_mass_mₑ": 15, "effective_density_of_valence_states_at_300_K_per_cm3": 1.5e+21, "distance_to_the_next_valence_band_of_its_spin_eV": 0.0}, "ground_state": {"method": "r²SCAN", "program": "dft", "energy_above_hull_meV_per_atom": 0, "magnetic_order": "antiferromagnetic"}, "notes_on_the_results": {"notes": ["Spin–orbit coupling, which is left out, takes much of r²SCAN's gap, so the real masses may be far from these, and even several times lighter.", "The gap of these bands, 0.29 eV, is well under HSE06's, 0.70, so their edges may be other states than the real ones, or have other shapes.", "The magnetic cell is twice as large as the crystal's primitive cell. That folds the bands, so the next band can be the same one, brought from another wavevector."]}, "run_times": {"this_property": ["r²SCAN single point with band energies, 9 runs (30 atoms, 72 k-points, spin-polarised): from 86 s (bands at 1 k-point) to 11 min (bands at 270 k-points) on 16 vCPUs, summing to 44 min.", "BoltzTraP2, band interpolation and Boltzmann transport (30 atoms, 54 bands, 753 irreducible k-points): 50 s on 4 vCPUs (AMD EPYC).", "Together these used 12 vCPU-hours."]}}